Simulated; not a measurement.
{"step": "Zn(C2H5)* → Zn* + C2H5*", "face": "Pt(111)", "about": "Part of a network of reactions for the thermal atomic layer deposition of Pt on itself. The slab was cut from the crystal at rev-vdW-DF2's lattice (a = 3.954 Å), and is 6.8 Å thick, with its lowest 50% of atoms held. In rev-vdW-DF2's tests of this slab with Cl, CO and an adatom, a finer k-mesh than the energies' moved an energy of adsorption by up to 0.02 eV (1.5%), a wider cell (where the site was the same) by 0.03 eV (1.7%), and more held layers by 0.04 eV (2.7%), where the percentages are of those energies' mean size.", "method": "Plane-wave PAW DFT in our DFT code. rev-vdW-DF2 made the structures and vibrations, from starts that learned potentials proposed, and r²SCAN+rVV10, optB88-vdW and RPBE are single points on those structures. optB88-vdW is close kin to rev-vdW-DF2, so their agreement shows little, and RPBE has no dispersion, so it binds large fragments too weakly. A star marks what is adsorbed. Each fragment is alone in its cell on a clean face, where a film that grows is crowded and rough. Energies are electronic, with no zero-point energy unless they say so. The slab is Pt76, with its lowest 38 atoms held, in a cell of 1.29 nm² by 25 Å, with a dipole correction. Its k-mesh is 2×2 shifted for structures and 3×3 shifted for energies, which are extrapolated from a Gaussian smearing of 0.2 eV. Each energy had a search for lower electronic states. rev-vdW-DF2's also tested for a magnet, and the other methods have spin only where it found one. Wavenumbers are with the slab held still, so by the reduced mass the stretch of a bond to one of its atoms is too low, by up to about half where that atom is much the lighter. Reactants and products are each at their lowest found, and apart, from runs that aren't among those timed here. Atoms count as bonded within 1.22 times the sum of their covalent radii plus 0.1 Å, and hollows of different stacking aren't told apart.", "search": "The learned potential PET-MAD began 18 scans and 40 guesses with the bonds half made, and refined the lowest, which it also tried at 24 other places. Another learned potential climbed from 32 copies of the lowest tops. DFT tried 3 of the lowest paths, and a lower one may exist. Moves between sites and conformers are taken to be faster than the step. One calculator jumped between all these structures, which is the likely cause of any warning on its trajectory's energy.", "known_errors": ["Against 15 barriers of small molecules on Ru, Rh, Ir and NiAl, derived from measurements (three are those of functionals that match molecular beams, one of them RPBE), the mean absolute error was 0.41 eV (46% of the mean size) in rev-vdW-DF2, 0.50 (55%) in r²SCAN+rVV10, 0.35 (39%) in optB88-vdW and 0.16 (18%) in RPBE. On average rev-vdW-DF2 put the 7 from the gas 0.56 eV (77%) too low, the 5 splittings on the surface 0.29 eV (31%) too low and the 3 recombinations 0.28 eV (22%) too high. In rev-vdW-DF2, 29 differences between them of over 0.2 eV (0.87 on average) were 58% off, and 86% had the right sign. So rev-vdW-DF2 missed our pass mark (0.2 eV and 25%, with differences under 50% off and 85% right in sign). RPBE met it. Trends between faces are barely tested. No measured case had a halogen, a precursor or a large ligand, or was on Mo or a silicide.", "In all 26 whole reactions that were checked against tabulated enthalpies (of metal halides, carbonyls and RuO₄), all four methods put the way from the gaseous precursor to the film too far uphill, by a mean 1.6 to 1.9 eV a molecule (47% to 57% of the mean size). Their spread doesn't show this error, and how it's shared among the steps is unknown.", "A random 162 steps were searched again on PET-MAD alone, about three times as hard and from another seed. In rev-vdW-DF2 its top was over 0.1 eV lower (about 14% of a typical barrier) in 24, and that much higher in 11. Only 10 of the lower ones were converged saddles that lead to the products, and those were at most 0.5 eV lower.", "As a test of the program alone, VASP made r²SCAN+rVV10 single points on the same structures for 1099 steps of smaller fragments without spin. Its barriers differed from our DFT code's by a mean 0.004 eV (0.6% of their mean size), and by at most 0.03."], "outcome": "On the lowest proposed path DFT found no saddle, and its start relaxed straight to the products. The top is no stationary point: DFT relaxed it with its reacting coordinates held where PET-MAD's path was highest, and with springs on any other bond within the adsorbate that was about to part.", "top_above_the_reactants_eV": {"r²SCAN+rVV10": 0.03, "optB88-vdW": 0.17, "RPBE": 0.6}, "reaction_energy_eV": {"rev-vdW-DF2": -0.35, "r²SCAN+rVV10": -0.4, "optB88-vdW": -0.32, "RPBE": 0.09, "range": "0.49 eV, 169% of their mean size (0.08 eV without RPBE)", "signs": "differ, but only by RPBE's"}, "rates": {"about": "By transition-state theory, at kT/h over the highest in free energy of the top and the two sides, with no tunnelling, diffusion or count of equivalent paths. Where two fragments meet, a constant is per site, and is to be multiplied by both coverages. The adsorbate's atoms vibrate harmonically on a rigid slab, with imaginary modes and those under 50 cm⁻¹ raised to that, which understates the entropy of what is loosely bound.", "°C": [200, 300, 400], "forward": {"rev-vdW-DF2_zero_point_change_to_the_top_eV": -0.01, "rev-vdW-DF2_prefactor_over_the_top_at_300_°C_per_s": "1.2e+11", "log10_rate_constant_per_s": {"rev-vdW-DF2": [9.7, 10.0, 10.1], "r²SCAN+rVV10": [10.8, 10.9, 10.9], "optB88-vdW": [9.4, 9.6, 9.8], "RPBE": [4.8, 5.8, 6.6], "range": [6.0, 5.1, 4.3], "range_without_RPBE": [1.4, 1.3, 1.1]}}, "backward": {"rev-vdW-DF2_zero_point_change_to_the_top_eV": -0.01, "rev-vdW-DF2_prefactor_over_the_top_at_300_°C_per_s": "9.0e+11", "log10_rate_constant_per_s": {"rev-vdW-DF2": [7.0, 7.8, 8.4], "r²SCAN+rVV10": [7.5, 8.3, 8.8], "optB88-vdW": [6.9, 7.8, 8.4], "RPBE": [6.7, 7.6, 8.3], "range": [0.8, 0.7, 0.5], "range_without_RPBE": [0.6, 0.5, 0.4]}}}, "in_rev-vdW-DF2": {"apart": {"Zn(C2H5)*": "Zn to 3 Pt", "Zn*": "Zn to 3 Pt", "C2H5*": "C to 1 Pt"}, "along_the_path": {"top": {"eV_against_the_top_on_the_structures_mesh": 0.0, "parting_Zn1–C2_Å": 2.65, "bonded": "Zn to 3 Pt; C to 1 Pt"}, "after": {"eV_against_the_top_on_the_structures_mesh": -0.34, "parting_Zn1–C2_Å": 3.61, "bonded": "Zn to 3 Pt; C to 1 Pt"}}, "at_the_top": {"bonds_to_the_slab_Å": {"Zn1–Pt(s)": [2.46, 2.47, 2.71], "C2–Pt(s)": [2.08]}, "own_bonds_Å": {"C2–H3": 1.1, "C2–H4": 1.12, "C2–C5": 1.52, "C5–H6": 1.1, "C5–H7": 1.1, "C5–H8": 1.11}, "bader_charge_e": 0.53, "bader_charges_e": {"Zn1": 0.57, "C2": -0.07, "H3": 0.04, "H4": -0.07, "C5": 0.02, "H6": 0.01, "H7": 0.02, "H8": 0.0}, "work_function_eV": {"clean": 5.95, "with_it": 5.13}, "d_band_centre_of_the_bonded_atoms_when_clean_eV": -2.18, "largest_move_of_a_slab_atom_Å": 0.28, "wavenumbers_cm-1": "38 64 80 127 181 219 239 265 464 666 870 932 998 1141 1165 1348 1408 1415 1435 2650 2896 2927 2963 2996", "structure_Å": "Zn1 0.00 0.00 1.87; C2 -1.61 2.06 2.35; H3 -2.67 2.22 2.61; H4 -1.45 1.01 2.74; C5 -0.70 3.05 3.05; H6 0.36 2.94 2.76; H7 -1.00 4.08 2.83; H8 -0.77 2.91 4.15; Pt(s) 0.98 1.22 -0.02; Pt(s) -1.44 -0.60 -0.04; Pt(s) 1.22 -1.65 0.10; Pt(s) -1.64 2.20 0.27"}}, "notes": ["Another path has a saddle in rev-vdW-DF2, at +0.40 eV from this top."], "run_times": ["a search for a fragment's poses with the learned potential PET-MAD (84 atoms): 437 s on 16 vCPUs (AMD EPYC).", "a search for a step's saddles with the learned potential PET-MAD (84 atoms): 1,241 s on 16 vCPUs (AMD EPYC).", "rev-vdW-DF2 search for a saddle and its ends in our DFT code, with the learned potential PET-MAD choosing the steps, 2 runs (84 atoms): 1,395 to 2,946 s each on 16 vCPUs (Intel Xeon).", "rev-vdW-DF2 relaxation of a slab in our DFT code (76 atoms): 85 s on 16 vCPUs (Intel Xeon).", "rev-vdW-DF2 single point on a slab in our DFT code, with a search for lower electronic states, 3 runs (76 to 84 atoms): 26 to 537 s each on 16 vCPUs (AMD EPYC).", "r²SCAN+rVV10 single point on a slab in our DFT code, with a search for lower electronic states, 2 runs (76 to 84 atoms): 201 to 340 s each on 16 vCPUs (AMD EPYC).", "optB88-vdW single point on a slab in our DFT code, with a search for lower electronic states, 2 runs (76 to 84 atoms): 100 to 106 s each on 16 vCPUs (AMD EPYC).", "RPBE single point on a slab in our DFT code, with a search for lower electronic states, 2 runs (76 to 84 atoms): 88 to 337 s each on 16 vCPUs (Intel Xeon).", "searches for saddles and their ends with a learned potential, and not DFT (84 atoms): 32 s on one shared H100.", "rev-vdW-DF2 force constants of an adsorbate by finite differences in our DFT code, 2 runs (84 atoms): 554 to 678 s each on 16 vCPUs (AMD EPYC)."]}